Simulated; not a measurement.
{"formula": "CdMoO2(PO4)", "space_group": "P2_1/c", "property": "electric field gradients and quadrupole couplings", "method": {"name": "r²SCAN+U (U = 2.7 eV on Mo)", "program": "dft", "known_error": "In our tests on 74 crystals, none a known magnet or with a U, 83 quadrupole couplings lay typically 10% from the measured ones, but small ones can be far off, and in four salts with nearly degenerate d orbitals Fe's Mössbauer splittings were mostly 1.6 to 3 times too large."}, "notes": ["The gradients are for atoms at rest. Vzz is the tensor's principal value of largest size. A coupling is the size of eQVzz/h, for the isotope's tabulated quadrupole moment Q (Stone, IAEA, INDC(NDS)-0833, 2021). A site's number counts its element's sites in the structure's order.", "The gradients are those of the magnetic state, whose order, uneven filling of the orbitals or slight distortion can give a site a gradient or an asymmetry that the structure's symmetry forbids. Where it makes a site's atoms differ, the largest is given. An NQR line leaves out the hyperfine field of that order, which would split it.", "The remaining notes are on the crystal's structure and ground state.", "The gap in r²SCAN+U may be too narrow, but a U on Mo or W can also open a gap in a crystal that is really a metal.", "r²SCAN+U can choose the wrong magnetic order, or give one to a crystal that really has none.", "A U can give moments to a compound with one d electron that really has none, as it does the metal SrVO₃, and VO₂, whose ions really pair."], "caution": "Some of these results are doubtful; see the notes after them.", "structure": {"cell": {"a": 4.907, "b": 8.565, "c": 11.643, "beta": 108.97}, "sites": [["Cd", "4e", 0.1751, 0.1711, 0.0771], ["Mo", "4e", 0.4929, 0.0921, 0.3877], ["P", "4e", 0.1827, 0.056, 0.7906], ["O", "4e", 0.0894, 0.5167, 0.8123], ["O", "4e", 0.1594, 0.0169, 0.9152], ["O", "4e", 0.2233, 0.717, 0.0621], ["O", "4e", 0.2392, 0.2315, 0.7761], ["O", "4e", 0.3732, 0.1081, 0.5359], ["O", "4e", 0.4447, 0.5378, 0.2771]], "relaxed_in": "r²SCAN+U (U = 2.7 eV on Mo)", "starting_structure": "a calculated one from the Materials Project"}, "values": {"sites": {"Cd": {"Vzz_1e21_V_per_m2": 6.72, "asymmetry": 0.54}, "Mo": {"Vzz_1e21_V_per_m2": -3.67, "asymmetry": 0.75, "isotope": "95Mo", "quadrupole_coupling_size_MHz": 1.95, "highest_NQR_line_MHz": 0.539}, "P": {"Vzz_1e21_V_per_m2": 1.55, "asymmetry": 0.57}, "O1": {"Vzz_1e21_V_per_m2": 9.63, "asymmetry": 0.16, "Vzz_axis": "towards a neighbouring P", "isotope": "17O", "quadrupole_coupling_size_MHz": 5.96, "highest_NQR_line_MHz": 1.78}, "O2": {"Vzz_1e21_V_per_m2": 8.47, "asymmetry": 0.79, "Vzz_axis": "towards a neighbouring P", "isotope": "17O", "quadrupole_coupling_size_MHz": 5.24, "highest_NQR_line_MHz": 1.44}, "O3": {"Vzz_1e21_V_per_m2": -3.35, "asymmetry": 0.07, "Vzz_axis": "at 36° to its shortest bond (to Mo)", "isotope": "17O", "quadrupole_coupling_size_MHz": 2.07, "highest_NQR_line_MHz": 0.622}, "O4": {"Vzz_1e21_V_per_m2": 9.2, "asymmetry": 0.84, "Vzz_axis": "towards a neighbouring P", "isotope": "17O", "quadrupole_coupling_size_MHz": 5.7, "highest_NQR_line_MHz": 1.55}, "O5": {"Vzz_1e21_V_per_m2": -5.07, "asymmetry": 0.27, "Vzz_axis": "at 88° to its shortest bond (to Mo)", "isotope": "17O", "quadrupole_coupling_size_MHz": 3.14, "highest_NQR_line_MHz": 0.928}, "O6": {"Vzz_1e21_V_per_m2": 8.92, "asymmetry": 0.75, "Vzz_axis": "towards a neighbouring P", "isotope": "17O", "quadrupole_coupling_size_MHz": 5.52, "highest_NQR_line_MHz": 1.52}}}, "ground_state": {"method": "r²SCAN+U", "program": "dft", "energy_above_hull_meV_per_atom": 0, "magnetic_order": "antiferromagnetic"}, "notes_on_the_results": {"notes": ["By Löwdin's projections, O1's p orbital along the axis of Vzz holds 1.56 electrons, and the two across it 1.78 each on average; O4's p orbital along the axis of Vzz holds 1.56 electrons, and the two across it 1.79 each on average; O6's p orbital along the axis of Vzz holds 1.56 electrons, and the two across it 1.78 each on average. These counts move charge from anions to cations, so they compare only between sites with like neighbours, and to about 0.03 electron. In our tests such counts followed large changes of a gradient, but not always those of about 10%.", "Where the asymmetry is near 1, Vzz's sign and axis say little.", "The remaining notes are on the crystal's structure and ground state.", "The electrons with a U may settle in several states, and this is the lowest that a search found in this cell.", "A U works against bonds between atoms of Mo or W, and favours moments in their place. In this crystal, atoms of Mo or W have moments, and their polyhedra share edges or faces. Not all such neighbours really bond. But if these do, their moments, their couplings and the gap may be false, and a form with shorter bonds may be more stable. An oxide may also seem much more stable than it is: of 36 with such moments, the U lowered the energy above the hull in 28, and by over 100 meV per atom in 11."]}, "run_times": {"this_property": ["r²SCAN+U single point with electric field gradients (36 atoms, 96 k-points, spin-polarised): 1.9 min on 16 vCPUs (AMD EPYC).", "r²SCAN+U single point (36 atoms, 96 k-points, spin-polarised): 2.2 min on 16 vCPUs (AMD EPYC).", "Together these used 65 vCPU-minutes."]}}